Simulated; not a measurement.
{"formula": "Sr3CaRu2O9", "space_group": "P2_1/c", "property": "Mössbauer parameters", "of": {"nucleus": "99Ru"}, "method": {"name": "r²SCAN", "program": "dft", "known_error": "In our tests its isomer shifts missed 11 measured ones by 0.06 mm/s on average, of a range of 1.9."}, "notes": ["The parameters are for atoms at rest. Velocities are for the γ ray of 89.4 keV. The coupling is eQVzz, for the excited level's tabulated quadrupole moment Q of +231 mb (Stone, IAEA, INDC(NDS)-0833, 2021). A site's number counts its element's sites in the structure's order.", "The hyperfine field rests on the calculated magnetic order, leaves out its orbital and dipolar parts, which can be as large, and isn't given as a value. In our tests on two oxides, with parallel spins, it was 0.9 and 2.9 times the measured one.", "The isomer shift is against Ru metal, from the density at the nucleus by a straight line that is fitted to the measured shifts of 11 sites. Four of those are complex ions, which we calculated in salts of our own choice. We haven't compared this nucleus's calculated couplings with measured ones.", "The gradients are those of the magnetic state, whose order, uneven filling of the orbitals or slight distortion can give a site a gradient or an asymmetry that the structure's symmetry forbids.", "The gradient at Ru depends on how its open d shell is filled, which spin–orbit coupling, left out here, can change. In our tests on four salts of Fe with nearly degenerate d orbitals, the splittings were mostly 1.6 to 3 times too large.", "The remaining notes are on the crystal's structure and ground state.", "r²SCAN can choose the wrong magnetic order, or give one to a crystal that really has none."], "caution": "The crystal's structure or ground state is in some doubt; see the notes after the results.", "structure": {"cell": {"a": 14.018, "b": 5.702, "c": 9.85, "beta": 89.99}, "sites": [["Sr", "4e", 0.0834, 0.0298, 0.6669], ["Sr", "4e", 0.2517, 0.5323, 0.4943], ["Sr", "4e", 0.4124, 0.0297, 0.3326], ["Ca", "2a", 0, 0, 0], ["Ca", "2b", 0.5, 0, 0], ["Ru", "4e", 0.169, 0.5017, 0.8299], ["Ru", "4e", 0.3303, 0.0029, 0.6632], ["O", "4e", 0.0714, 0.1969, 0.3972], ["O", "4e", 0.094, 0.7332, 0.3744], ["O", "4e", 0.115, 0.0132, 0.1554], ["O", "4e", 0.2281, 0.5112, 0.0188], ["O", "4e", 0.25, 0.218, 0.7816], ["O", "4e", 0.2719, 0.719, 0.7591], ["O", "4e", 0.3833, 0.2331, 0.0765], ["O", "4e", 0.4053, 0.6992, 0.0547], ["O", "4e", 0.4276, 0.011, 0.797]], "relaxed_in": "r²SCAN", "starting_structure": "a measured one from the Crystallography Open Database"}, "values": {"sites": {"Ru1": {"isomer_shift_mm_per_s": 0.07, "quadrupole_coupling_mm_per_s": -0.07, "Vzz_1e21_V_per_m2": -0.89, "asymmetry": 0.13, "Vzz_axis": "at 58° to its shortest bond (to O)", "contact_hyperfine_field_T": null}, "Ru2": {"isomer_shift_mm_per_s": 0.07, "quadrupole_coupling_mm_per_s": 0.07, "Vzz_1e21_V_per_m2": 0.84, "asymmetry": 0.63, "Vzz_axis": "at 27° to its shortest bond (to O)", "contact_hyperfine_field_T": null}}, "mean_isomer_shift_mm_per_s": 0.07}, "ground_state": {"method": "r²SCAN", "program": "dft", "energy_above_hull_meV_per_atom": 0, "magnetic_order": "antiferromagnetic"}, "notes_on_the_results": {"notes": ["At Ru1 the calculation gives a contact hyperfine field of size 47.1 T.", "At Ru2 the calculation gives a contact hyperfine field of size 47.0 T.", "By Löwdin's projections, Ru1's d orbitals hold 5.98 electrons, and dxy + dx²−y² − (dxz + dyz)/2 − dz² is −0.01, with z along the axis of Vzz; Ru2's d orbitals hold 5.98 electrons, and dxy + dx²−y² − (dxz + dyz)/2 − dz² is 0.00, with z along the axis of Vzz. These counts move charge from anions to cations, so they compare only between sites with like neighbours, and to about 0.03 electron. A positive imbalance makes Vzz more positive, but uneven p orbitals, which aren't counted, often outweigh it.", "The remaining notes are on the crystal's structure and ground state.", "Without a U, the gap in r²SCAN of a compound with moments on an open d shell can be several times too narrow.", "The ground state leaves out spin–orbit coupling, which is strong on Ru, and can change or remove the moments, and with them the order and any gap."]}, "run_times": {"this_property": ["r²SCAN single point with electric field gradients (60 atoms, 48 k-points, spin-polarised): 1.9 min on 16 vCPUs (AMD EPYC).", "r²SCAN single point (60 atoms, 48 k-points, spin-polarised): 4.0 min on 16 vCPUs (AMD EPYC).", "Together these used 95 vCPU-minutes."]}}